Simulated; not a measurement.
{"formula": "Pd4PtAu", "space_group": "P4/mmm", "property": "Mössbauer parameters", "of": {"nucleus": "197Au"}, "method": {"name": "r²SCAN", "program": "dft", "known_error": "Those of linear gold(I) were 11 to 38% too small, and those of square-planar gold(III) up to 1.9 mm/s off, most of all where the measured one is near zero. These runs use the DFT code's usual PAW data, as the ground state did."}, "notes": ["The hyperfine field rests on the calculated magnetic order, leaves out its orbital and dipolar parts, which can be as large, and isn't given as a value. It has hardly been tested at this nucleus, and may be several times off.", "Spin–orbit coupling is left out, which can move the gradients at and beside Pt and Au. In our tests it moved some heavy elements' by next to nothing, and Bi's in Bi₂Se₃ by over half.", "The gradients are those of the magnetic state, whose order, uneven filling of the orbitals or slight distortion can give a site a gradient or an asymmetry that the structure's symmetry forbids.", "The remaining notes are on the crystal's structure and ground state.", "The magnetic orders were compared without spin–orbit coupling, which is strong on Pt, and can change which is lowest."], "caution": "The crystal's structure or ground state is in some doubt; see the notes after the results.", "values": {"sites": {"Au": {"isomer_shift_mm_per_s": null, "quadrupole_splitting_mm_per_s": 0.15, "Vzz_1e21_V_per_m2": 1.42, "asymmetry": 0, "Vzz_axis": "along c", "contact_hyperfine_field_T": null}}}, "structure": {"cell": {"a": 2.788, "c": 11.898}, "sites": [["Pd", "2g", 0, 0, 0.3267], ["Pd", "2h", 0.5, 0.5, 0.1631], ["Pt", "1a", 0, 0, 0], ["Au", "1d", 0.5, 0.5, 0.5]], "relaxed_in": "r²SCAN", "starting_structure": "a calculated one from the Alexandria database"}, "ground_state": {"method": "r²SCAN", "program": "dft", "energy_above_hull_meV_per_atom": 18, "magnetic_order": "ferromagnetic", "kind_of_order_is_decided_in_this_method": false}, "notes_on_the_results": {"notes": ["The parameters are for atoms at rest. Velocities are for the γ ray of 77.3 keV. The splitting has the sign of eQVzz, for the ground level's tabulated quadrupole moment Q of +547 mb (Stone, IAEA, INDC(NDS)-0833, 2021).", "At Au the isomer shift comes out as +0.34 mm/s.", "At Au the calculation gives a contact hyperfine field of −12.9 T, counted as positive along the crystal's net spin moment.", "By Löwdin's projections in the DFT code, Au's d orbitals hold 9.73 electrons, and dxy + dx²−y² − (dxz + dyz)/2 − dz² is −0.01, with z along the axis of Vzz. These counts move charge from anions to cations, so they compare only between sites with like neighbours, and to about 0.03 electron. A positive imbalance makes Vzz more positive, but uneven p orbitals, which aren't counted, often outweigh it.", "The isomer shift is against a source in Pt, from the density at the nucleus by a straight line that is fitted to the measured shifts of 12 sites. It misses those by nearly a fifth of their range, so the shift isn't given as a value.", "The remaining notes are on the crystal's structure and ground state.", "The magnetic order is undecided, since the lowest states are too close to rank with confidence. DFT often gives a metal weak moments that the real one lacks, so this one's may not be real."]}, "run_times": {"this_property": ["r²SCAN single point with electric field gradients (6 atoms, 4,410 k-points, spin-polarised): 1.7 min on 16 vCPUs (Intel Xeon).", "r²SCAN single point with electric field gradients on a coarser k-mesh as a check (6 atoms, 2,048 k-points, spin-polarised): 4.5 min on 4 vCPUs (Intel Xeon).", "r²SCAN single point (6 atoms, 1,296 k-points, spin-polarised): 74 s on 4 vCPUs (AMD EPYC).", "Together these used 51 vCPU-minutes."]}}